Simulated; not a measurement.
{"material": "amorphous B₀.₇Sc₀.₃O₁.₅ on AlGaAs₂", "family": "amorphous insulators on silicon, germanium and other cubic channels", "design": {"channel": "AlGaAs2", "host": "B", "guest": "Sc", "share": 0.3, "nitrogen": 0}, "what": "one cell of amorphous B₀.₇Sc₀.₃O₁.₅", "formula": "Sc15B35O75", "method": "Quenched from the melt with the learned potential PET-MAD, which also gave the vibrations, and relaxed with its cell in r²SCAN (our DFT code). The gap with vibrations is from one snapshot, so its difference from the gap at rest is noisy. A gap is at Γ. It passes over one filled level for every 20 anions, and up to as many empty ones that are spread over fewer than ten atoms. The optical permittivity is from r²SCAN in VASP.", "check_against_measurements": {"summary": "This method failed its check, against internal photoemission from one group on 12 channels and photoemission from seven groups on silicon. Between channels, a change in the insulator's conduction edge over the channel's valence edge was 0.68 eV off (root mean square), where 0.5 was allowed and predicting no change gives 0.70. A change of insulator was 0.69 eV off for electrons, against 0.64, and 0.87 for holes, against 0.92. Without silica, both were about twice as far off as predicting no change. Against internal photoemission, the conduction edges of insulators other than silica lay 0.5 eV too low on silicon, on average, and 0.5 eV too high on germanium. Barriers for holes were 0.7 eV too high on average, and Al₂O₃'s and HfO₂'s on silicon 0.9 to 2.3 eV too high. Nine of the alloy channels weren't compared, SiGe among them. The channel's gap, which the barrier for electrons subtracts, is unchecked, as are the density, the permittivity and the bonds.", "properties": {}}, "caveats": ["By our own rule, a cell is partly crystallised if its cations' strongest Bragg peak is over half a perfect crystal's. Glassy ones have 0.15 to 0.4 of it, and some lie between.", "The hybrid's gaps of these glasses can miss those of real films by about 2 eV either way. Silica's is 9.9 eV against a measured 8.9 (Afanas'ev and Stesmans, 2000)."], "quench_ps": 15.0, "partly_crystallised": false, "density_g_cm3": 2.268, "optical_permittivity_zz": 2.518, "gap_ev": {"r2scan": 5.039, "hse06": 6.453, "dielectric_dependent_pbe0": 8.848, "dielectric_dependent_pbe0_with_vibrations": 8.459}, "cations": {"B": {"anions_around": 3.029, "median_bond_angstrom": 1.368}, "Sc": {"anions_around": 6.133, "median_bond_angstrom": 2.131}}, "largest_force_left_ev_angstrom": 0.095, "structure_from_learned_potential": {"lattice_angstrom": [[11.857, 0.0, 0.0], [0.0, 11.857, 0.0], [0.0, 0.0, 11.857]], "sites_fractional": [["O", 0.6803, 0.7596, 0.8644], ["O", 0.5229, 0.5659, 0.1755], ["Sc", 0.2945, 0.871, 0.0427], ["O", 0.1215, 0.9515, 0.2836], ["B", 0.2879, 0.619, 0.0371], ["O", 0.9452, 0.2726, 0.8438], ["O", 0.8372, 0.1008, 0.7242], ["B", 0.7259, 0.848, 0.9106], ["B", 0.9103, 0.8726, 0.2282], ["O", 0.6141, 0.589, 0.5824], ["O", 0.4727, 0.137, 0.1607], ["O", 0.3051, 0.5172, 0.1006], ["Sc", 0.2268, 0.783, 0.3201], ["B", 0.9259, 0.7679, 0.9271], ["O", 0.2927, 0.1982, 0.0956], ["B", 0.9392, 0.0555, 0.7374], ["O", 0.1777, 0.8078, 0.1562], ["Sc", 0.4742, 0.7245, 0.1977], ["O", 0.6081, 0.8848, 0.4999], ["B", 0.4056, 0.9397, 0.2927], ["O", 0.6169, 0.4313, 0.0485], ["O", 0.0715, 0.1501, 0.5822], ["O", 0.3415, 0.9122, 0.3841], ["B", 0.036, 0.9555, 0.36], ["O", 0.7106, 0.7985, 0.3619], ["O", 0.5059, 0.2742, 0.9191], ["B", 0.4492, 0.8173, 0.6937], ["O", 0.0567, 0.7271, 0.3237], ["O", 0.4891, 0.0869, 0.8431], ["O", 0.3295, 0.1662, 0.2917], ["O", 0.9069, 0.6502, 0.9358], ["B", 0.2234, 0.1872, 0.3278], ["B", 0.7861, 0.1225, 0.6184], ["O", 0.7201, 0.4233, 0.6156], ["O", 0.9335, 0.4304, 0.7256], ["O", 0.9876, 0.8903, 0.145], ["B", 0.4471, 0.9794, 0.8377], ["B", 0.2192, 0.4444, 0.1371], ["O", 0.5237, 0.5364, 0.7877], ["O", 0.2202, 0.1853, 0.4507], ["B", 0.1128, 0.2236, 0.503], ["O", 0.623, 0.7955, 0.179], ["Sc", 0.9911, 0.969, 0.9866], ["Sc", 0.0611, 0.3766, 0.3145], ["O", 0.6673, 0.947, 0.9314], ["O", 0.0297, 0.5395, 0.3608], ["B", 0.9323, 0.3851, 0.829], ["O", 0.9393, 0.3374, 0.2143], ["Sc", 0.3837, 0.6599, 0.4954], ["O", 0.3614, 0.706, 0.0529], ["B", 0.6032, 0.8046, 0.4165], ["O", 0.0596, 0.9846, 0.4686], ["B", 0.7171, 0.3181, 0.6692], ["B", 0.831, 0.3173, 0.1889], ["O", 0.4036, 0.8125, 0.5888], ["O", 0.9989, 0.0782, 0.8372], ["O", 0.8184, 0.8158, 0.1965], ["O", 0.6302, 0.1366, 0.9821], ["O", 0.8628, 0.6163, 0.6826], ["O", 0.1475, 0.9799, 0.0697], ["O", 0.3939, 0.1148, 0.539], ["B", 0.4367, 0.404, 0.5058], ["B", 0.3396, 0.2043, 0.5055], ["O", 0.3831, 0.9305, 0.9168], ["O", 0.4662, 0.9265, 0.7316], ["O", 0.8132, 0.0596, 0.008], ["B", 0.0337, 0.6229, 0.2783], ["Sc", 0.13, 0.2212, 0.0826], ["O", 0.3892, 0.891, 0.1899], ["O", 0.0664, 0.317, 0.4704], ["O", 0.1237, 0.2138, 0.9158], ["Sc", 0.4506, 0.9597, 0.5143], ["Sc", 0.5991, 0.4097, 0.8774], ["O", 0.7348, 0.3489, 0.2357], ["B", 0.4538, 0.6063, 0.7251], ["B", 0.5455, 0.084, 0.2399], ["B", 0.9489, 0.5333, 0.6725], ["O", 0.7627, 0.7798, 0.6419], ["O", 0.7901, 0.0419, 0.5387], ["O", 0.6913, 0.3117, 0.7785], ["O", 0.3597, 0.3152, 0.5069], ["Sc", 0.6253, 0.2611, 0.1386], ["O", 0.0291, 0.8104, 0.9236], ["O", 0.4982, 0.3741, 0.198], ["B", 0.7132, 0.802, 0.2423], ["B", 0.8443, 0.5532, 0.9044], ["O", 0.6508, 0.1165, 0.2348], ["B", 0.8559, 0.7162, 0.6201], ["Sc", 0.6692, 0.6487, 0.7422], ["O", 0.1339, 0.4052, 0.0717], ["O", 0.4983, 0.0074, 0.3171], ["O", 0.9908, 0.9874, 0.6571], ["Sc", 0.7902, 0.8841, 0.5051], ["O", 0.7422, 0.5396, 0.8647], ["O", 0.1951, 0.6224, 0.9724], ["O", 0.5351, 0.398, 0.5607], ["O", 0.8428, 0.8503, 0.9356], ["O", 0.3408, 0.6592, 0.2936], ["O", 0.4089, 0.4925, 0.4368], ["O", 0.0211, 0.5996, 0.1679], ["O", 0.8075, 0.2439, 0.0909], ["B", 0.0405, 0.0397, 0.5671], ["B", 0.5505, 0.4605, 0.1368], ["B", 0.8666, 0.1512, 0.0605], ["O", 0.2263, 0.4204, 0.2498], ["B", 0.1116, 0.9069, 0.1627], ["O", 0.3767, 0.5839, 0.648], ["O", 0.9256, 0.7534, 0.5369], ["O", 0.5142, 0.745, 0.3833], ["O", 0.0417, 0.5548, 0.6165], ["O", 0.9772, 0.1315, 0.0743], ["O", 0.2218, 0.7087, 0.4775], ["O", 0.9257, 0.9214, 0.3348], ["B", 0.6224, 0.4758, 0.5812], ["B", 0.5346, 0.1666, 0.9117], ["O", 0.4869, 0.7224, 0.7481], ["O", 0.7412, 0.2255, 0.6014], ["B", 0.027, 0.1947, 0.8663], ["Sc", 0.0518, 0.5569, 0.0164], ["B", 0.3617, 0.1701, 0.1777], ["B", 0.7017, 0.0467, 0.9731], ["Sc", 0.0659, 0.6566, 0.4893], ["Sc", 0.3862, 0.4941, 0.2696], ["O", 0.1317, 0.2119, 0.2689], ["O", 0.9192, 0.4591, 0.9227]]}, "structure_after_r2scan": {"lattice_angstrom": [[11.904, 0.048, -0.014], [0.048, 11.258, -0.032], [-0.014, -0.032, 12.307]], "sites_fractional": [["O", 0.6975, 0.772, 0.8182], ["O", 0.5216, 0.5776, 0.1566], ["Sc", 0.2054, 0.8092, 0.9997], ["O", 0.1089, 0.9608, 0.2834], ["B", 0.2755, 0.5939, 0.0327], ["O", 0.987, 0.2624, 0.8268], ["O", 0.8581, 0.0939, 0.7248], ["B", 0.7344, 0.8533, 0.8843], ["B", 0.8929, 0.8809, 0.2295], ["O", 0.5893, 0.5878, 0.5815], ["O", 0.4863, 0.1385, 0.1733], ["O", 0.3127, 0.4917, 0.0867], ["Sc", 0.2427, 0.7936, 0.3154], ["B", 0.932, 0.762, 0.9371], ["O", 0.3163, 0.2137, 0.0983], ["B", 0.96, 0.0438, 0.7368], ["O", 0.1643, 0.8123, 0.1573], ["Sc", 0.4517, 0.7432, 0.1529], ["O", 0.6239, 0.9154, 0.5006], ["B", 0.4004, 0.9485, 0.3028], ["O", 0.615, 0.4238, 0.0457], ["O", 0.0648, 0.1523, 0.5587], ["O", 0.3343, 0.9296, 0.3922], ["B", 0.0287, 0.9492, 0.3606], ["O", 0.6976, 0.8026, 0.3606], ["O", 0.4976, 0.2737, 0.8959], ["B", 0.426, 0.8346, 0.7321], ["O", 0.0752, 0.7334, 0.3381], ["O", 0.4427, 0.0708, 0.9281], ["O", 0.3283, 0.1547, 0.2841], ["O", 0.9142, 0.641, 0.9517], ["B", 0.2205, 0.1806, 0.312], ["B", 0.8089, 0.1247, 0.6241], ["O", 0.6922, 0.4298, 0.6501], ["O", 0.9481, 0.4261, 0.7195], ["O", 0.9714, 0.897, 0.1508], ["B", 0.3879, 0.9782, 0.8801], ["B", 0.2355, 0.4197, 0.1389], ["O", 0.5368, 0.5502, 0.7971], ["O", 0.2105, 0.184, 0.4293], ["B", 0.0973, 0.2186, 0.4715], ["O", 0.6007, 0.8115, 0.1882], ["Sc", 0.9717, 0.9804, 0.9955], ["Sc", 0.0665, 0.3823, 0.2807], ["O", 0.6732, 0.9532, 0.9147], ["O", 0.0601, 0.5337, 0.3762], ["B", 0.9558, 0.3758, 0.8175], ["O", 0.9351, 0.3958, 0.1693], ["Sc", 0.4083, 0.6628, 0.5297], ["O", 0.3413, 0.692, 0.0279], ["B", 0.6025, 0.8244, 0.4283], ["O", 0.0532, 0.9649, 0.4677], ["B", 0.7203, 0.315, 0.6923], ["B", 0.8316, 0.3478, 0.1699], ["O", 0.4197, 0.8271, 0.6206], ["O", 0.0129, 0.0563, 0.839], ["O", 0.7962, 0.832, 0.1978], ["O", 0.6209, 0.1429, 0.9885], ["O", 0.8732, 0.6098, 0.6657], ["O", 0.124, 0.9952, 0.0785], ["O", 0.3783, 0.1144, 0.5352], ["B", 0.4346, 0.4016, 0.4904], ["B", 0.3271, 0.2025, 0.4887], ["O", 0.3043, 0.9203, 0.9297], ["O", 0.4223, 0.946, 0.7762], ["O", 0.809, 0.0746, 1.0], ["B", 0.059, 0.6218, 0.298], ["Sc", 0.156, 0.1802, 0.0715], ["O", 0.3728, 0.8974, 0.2081], ["O", 0.0406, 0.3014, 0.4228], ["O", 0.1529, 0.1856, 0.9116], ["Sc", 0.4513, 0.9553, 0.5115], ["Sc", 0.6044, 0.4079, 0.8804], ["O", 0.7472, 0.3553, 0.2383], ["B", 0.4488, 0.6184, 0.7542], ["B", 0.5556, 0.0773, 0.2492], ["B", 0.9679, 0.5326, 0.6688], ["O", 0.7625, 0.7646, 0.6069], ["O", 0.824, 0.0498, 0.5398], ["O", 0.7118, 0.3007, 0.799], ["O", 0.3512, 0.3183, 0.477], ["Sc", 0.6341, 0.2581, 0.1519], ["O", 0.0347, 0.8108, 0.943], ["O", 0.5124, 0.3793, 0.203], ["B", 0.6927, 0.8143, 0.2462], ["B", 0.8569, 0.5443, 0.9016], ["O", 0.6629, 0.1039, 0.2407], ["B", 0.8638, 0.7095, 0.5981], ["Sc", 0.6893, 0.6305, 0.7217], ["O", 0.14, 0.3776, 0.0898], ["O", 0.5021, 0.0065, 0.3248], ["O", 0.0181, 0.9838, 0.6575], ["Sc", 0.8002, 0.8895, 0.4892], ["O", 0.7567, 0.5395, 0.8598], ["O", 0.1686, 0.6044, 0.9929], ["O", 0.5258, 0.3823, 0.5549], ["O", 0.8474, 0.8474, 0.9276], ["O", 0.3454, 0.6687, 0.2595], ["O", 0.4212, 0.5035, 0.432], ["O", 0.0519, 0.5885, 0.1925], ["O", 0.8014, 0.2701, 0.0771], ["B", 0.0427, 0.0337, 0.5591], ["B", 0.5525, 0.4652, 0.1306], ["B", 0.8628, 0.1762, 0.043], ["O", 0.245, 0.4144, 0.2493], ["B", 0.0984, 0.916, 0.1694], ["O", 0.381, 0.5858, 0.6724], ["O", 0.9394, 0.7518, 0.5274], ["O", 0.5034, 0.7722, 0.4237], ["O", 0.0647, 0.5626, 0.6268], ["O", 0.9735, 0.16, 0.0509], ["O", 0.2524, 0.7075, 0.4714], ["O", 0.9161, 0.9194, 0.3357], ["B", 0.5999, 0.4686, 0.5897], ["B", 0.5128, 0.1638, 0.9305], ["O", 0.4442, 0.736, 0.7942], ["O", 0.7525, 0.2303, 0.6168], ["B", 0.057, 0.1746, 0.8612], ["Sc", 0.0329, 0.515, 0.0526], ["B", 0.3742, 0.1708, 0.1807], ["B", 0.6974, 0.0557, 0.9666], ["Sc", 0.0959, 0.6602, 0.4969], ["Sc", 0.3972, 0.504, 0.2679], ["O", 0.134, 0.205, 0.2472], ["O", 0.9313, 0.4447, 0.9115]]}, "run_times": ["r²SCAN and HSE06 on the channel's crystal in our DFT code (8 atoms): 41 s on 16 vCPUs (AMD EPYC).", "melt, quench and vibrations of the glass with PET-MAD, 6 runs (125 atoms): 2,438 to 2,941 s each on 4 vCPUs (AMD EPYC).", "r²SCAN relaxation of the glass in our DFT code, 6 runs (125 atoms): 363 to 1,267 s each on 16 vCPUs (AMD EPYC, Intel Xeon).", "levels of the glass in our DFT code, once with HSE06 and twice with dielectric-dependent PBE0, 6 runs (125 atoms): 294 to 540 s each on 16 vCPUs (AMD EPYC).", "melt and quench of the insulator on the channel with PET-MAD, 10 runs (250 atoms): 692 to 1,489 s each on 16 vCPUs (AMD EPYC, Intel Xeon).", "r²SCAN relaxation of the stack in our DFT code, 10 runs (250 atoms): 233 to 626 s each on 16 vCPUs (AMD EPYC, Intel Xeon)."]}